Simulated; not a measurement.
{"formula": "Rb4SbBr", "space_group": "C2/c", "property": "relaxed structure and formation energy", "method": {"name": "r²SCAN+rVV10", "program": "dft"}, "notes": ["DFT took every step of the relaxation. No distortion of lower symmetry was looked for, except any that an order of spins or orbitals brings, so the crystal may be unstable against one.", "The values with spin–orbit coupling rest on a further run, with no atom moved. All the others leave it out.", "The hull is built from a list of measured and predicted phases of these elements, in the same method. Most of those were relaxed by a learned potential and then loosely by DFT, which in a few left the potential's cell as it was.", "A label such as Rb1 counts that element's sites, in the structure's order.", "The formation energy is relative to bcc Rb, rhombohedral Sb and solid Br₂."], "caution": "Some of these results are doubtful; see the notes after them.", "structure": {"cell": {"a": 11.222, "b": 17.503, "c": 8.272, "beta": 128.56}, "sites": [["Rb", "8f", 0.1538, 0.213, 0.1282], ["Rb", "8f", 0.2236, 0.4766, 0.24], ["Sb", "4e", 0, 0.6315, 0.25], ["Br", "4e", 0, 0.0777, 0.25]], "relaxed_in": "r²SCAN+rVV10", "before_relaxation": {"source": "a calculated one from the Alexandria database", "space_group": "C2/c", "cell": {"a": 11.51, "b": 17.669, "c": 8.521, "beta": 129.69}, "sites": [["Rb", "8f", 0.1574, 0.2146, 0.1272], ["Rb", "8f", 0.224, 0.4776, 0.2381], ["Sb", "4e", 0, 0.6302, 0.25], ["Br", "4e", 0, 0.0835, 0.25]]}}, "values": {"formation_energy_eV_per_atom": -0.94, "energy_above_hull_meV_per_atom": 66, "cohesive_energy_eV_per_atom": 2.21, "band_gap_eV": 0.25, "gap_is_direct": false, "least_direct_gap_eV": 0.38, "density_g_per_cm3": 2.84, "volume_Å3_per_atom": 52.94, "magnetic_order": "none", "formation_energy_with_spin_orbit_eV_per_atom": -0.94, "band_gap_with_spin_orbit_eV": 0.2, "least_direct_gap_with_spin_orbit_eV": 0.32, "dimensions_of_bonding": 3, "is_polar": false, "nearest_neighbours_Å": {"Rb–Br": 3.43, "Rb–Sb": 3.64}, "neighbours": {"Rb1": "1 Br at 3.43 Å and 2 Sb at 3.64 and 3.67 Å", "Rb2": "2 Br at 3.47 and 3.53 Å and 2 Sb at 3.69 and 3.73 Å [RbBr₂Sb₂, with angles of 90 to 133°]", "Sb": "8 Rb at 3.64 to 3.73 Å", "Br": "6 Rb (2 at 3.43, 2 at 3.47 and 2 at 3.53 Å)"}, "lowest_mixture_of_other_formulas": [{"formula": "Rb3Sb", "space_group": "Fm-3m", "share_of_atoms": 0.667, "formation_energy_eV_per_atom": -0.517, "structure_is_from": "the Materials Project"}, {"formula": "RbBr", "space_group": "Pm-3m", "share_of_atoms": 0.333, "formation_energy_eV_per_atom": -1.985, "structure_is_from": "the Materials Project"}], "energy_above_that_mixture_meV_per_atom": 66, "lower_form_from_a_second_start": {"space_group": "I4_1/amd", "origin_choice": 2, "cell": {"a": 8.337, "c": 17.14}, "sites": [["Rb", "16f", 0.2467, 0, 0], ["Sb", "4a", 0, 0.75, 0.125], ["Br", "4b", 0, 0.25, 0.375]]}}, "notes_on_the_results": {"notes": ["With a gap as narrow as this crystal's, r²SCAN+rVV10 can put the wrong valley lowest, as it does in Ge.", "Started from a learned potential's guess instead, DFT relaxes the crystal into another form, with space group I4_1/amd and 49.64 Å³ per atom, which is 9 meV per atom lower.", "Neighbours in that form: Rb has 2 Sb at 3.63 Å, 2 Br at 3.66 Å and 6 Rb at 4.11 to 4.29 Å. Sb has 8 Rb at 3.63 Å [cube]. Br has 8 Rb at 3.66 Å [BrRb₈ cube].", "The other values and the later notes are of the crystal, and not of that form.", "Another structure of this formula, one from Alexandria in space group Fddd, lies 9 meV per atom below the crystal. That structure has a formation energy of −0.949 eV per atom and 49.6 Å³ per atom, and is listed with 12 atoms in its primitive cell. On its own mesh of k-points, that structure's gap is 0.4 eV in r²SCAN+rVV10 (a full calculation, which looks between those k-points, may find it up to 1 eV narrower, or closed).", "The RbBr in the mixture lies 3 meV per atom below its usual form, which is in space group Fm-3m (COD 9009737).", "No moments survive from a start with parallel spins.", "The band gap is indirect, from the zone-boundary point k = (0, 1, 0) to Γ. The least direct gap lies at Γ. Here k is in the reciprocal axes of the conventional cell.", "Spin–orbit coupling changes the gap by at most a third, and on average narrows the direct gaps by under a third of the least one, so the bands are taken not to be inverted by it.", "In r²SCAN+rVV10, a gap as narrow as this crystal's is often half the real one, or less."], "on_the_method": {"known_error": "On compounds with a large volume per atom in our tests, it missed measured formation enthalpies by 0.06 eV per atom and volumes by 1.7% on average. Its competing phases and elements may have used any of our builds. Put on one zero, their energies agreed within 0.13 meV per atom in nine of ten, but about one magnetic run in fifty ended in another state."}}, "run_times": {"relaxation_and_ground_state": ["The learned potential PET-MAD, first guess at the structure, which DFT may not use (12 atoms): 23 s on 4 vCPUs (AMD EPYC).", "r²SCAN+rVV10 single point, 5 runs (12 atoms): from 9 s to 23 s (both of those: 3×3×3 k-mesh, light settings) on 4 vCPUs (Intel Xeon), summing to 91 s.", "r²SCAN+rVV10 single point, 2 runs (12 atoms, 3×3×3 k-mesh, spin-polarised, light settings): 10 to 11 s each on 16 vCPUs (Intel Xeon).", "r²SCAN+rVV10 relaxation, 5 runs (12 atoms): from 5 s (16 k-points, 3 steps) to 22 s (36 k-points, 8 steps) on 16 vCPUs (Intel Xeon), summing to 76 s.", "r²SCAN+rVV10 single point with band energies, 2 runs (12 atoms, 36 k-points): 9 s (bands at 20 k-points) and 29 s (bands at 82 k-points) on 16 vCPUs (Intel Xeon).", "r²SCAN+rVV10+SOC single point with band energies, 2 runs (12 atoms, 3×3×3 k-mesh): 22 s (bands at 11 k-points) and 36 s (with a search for the band edges over many further k-points) on 16 vCPUs (Intel Xeon).", "Together these used 59 vCPU-minutes."]}}